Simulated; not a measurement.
{"formula": "TiCr2", "space_group": "P6_3/mmc", "property": "the elastic constants, and the bulk, shear and Young's moduli, in a hybrid", "method": {"name": "small strains in a hybrid, starting from the crystal as relaxed in r²SCAN0", "program": "dft", "run_in": "r²SCAN0", "as_run": ["There are no reliable elastic constants in r²SCAN0. The change in r²SCAN's energies between the two k-meshes doesn't fit a stress that is linear in the strain, so it can't correct for the coarse k-mesh."], "in_general": "The crystal is strained slightly along each independent direction, in the hybrid that relaxed it and its own magnetic order. Each cell's atoms are relaxed on a coarse k-mesh, and r²SCAN's change of stress on a fine one corrects for that, except in a magnetic or correlated insulator, or where a strain nearly closes r²SCAN's gap. The moduli are Hill's means at 0 K. The DFT code relaxes the crystal and each strained cell's atoms, and gives the stresses. Our own scripts combine them and fit the constants.", "caveats": ["Those differ slightly, which adds to the error of any difference between the runs, and can by itself fail a check."]}, "caution": "Some of these results are doubtful; see the notes after them.", "structure": {"cell": {"a": 5.529, "c": 7.724}, "sites": [["Ti", "4f", "1/3", "2/3", 0.077], ["Cr", "2a", 0, 0, 0], ["Cr", "6h", 0.8301, 0.6602, 0.25]], "relaxed_in": "r²SCAN0", "starting_structure": "a measured one from the Crystallography Open Database"}, "values": {"bulk_modulus_in_GPa": null, "shear_modulus_in_GPa": null, "Young's_modulus_in_GPa": null}, "notes_on_the_results": {"notes": ["There are no reliable elastic constants in r²SCAN0. The change in r²SCAN's energies between the two k-meshes doesn't fit a stress that is linear in the strain, so it can't correct for the coarse k-mesh.", "A linear fit to the stresses all the same gives, in GPa, C₁₁ = 172, C₁₂ = 35.4, C₁₃ = 37.4, C₃₃ = 95.3, C₄₄ = 17.4 (atoms relaxed under strains of about 2%, x along a and y in the plane of a and b). Hill's mean of those gives a bulk modulus of 70.8 GPa and a shear modulus of 35.9 GPa. These numbers may be far off, and don't count as results."]}, "run_times": {"this_calculation": ["r²SCAN relaxation in a fixed cell for the elastic constants, 5 runs (12 atoms, 968 k-points, spin-polarised): from 80 s (4 steps) to 8.1 min (5 steps) on 16 vCPUs, summing to 21 min.", "r²SCAN0 relaxation in a fixed cell for the elastic constants, 5 runs (12 atoms, 3×3×3 k-mesh, spin-polarised): from 3.2 min (4 steps) to 14 min (6 steps) on 16 vCPUs (AMD EPYC), summing to 38 min.", "r²SCAN single point for the elastic constants, 9 runs (12 atoms, spin-polarised): from 27 s to 56 s (both of those: 48 k-points) on 4 vCPUs (Intel Xeon), summing to 5.5 min.", "r²SCAN single point for the elastic constants, 5 runs (12 atoms, 968 k-points, spin-polarised): 52 s to 1.7 min each on 16 vCPUs, summing to 5.7 min.", "r²SCAN0 single point for the elastic constants, 4 runs (12 atoms, 48 k-points, spin-polarised): 2.3 to 11 min each on 16 vCPUs, summing to 22 min.", "Together these used 23 vCPU-hours."]}}